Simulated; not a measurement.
{"formula": "Zn2GaF8", "space_group": "P-1", "property": "electric field gradients and quadrupole couplings", "method": {"name": "r²SCAN+rVV10", "program": "dft", "known_error": "In our tests on 74 crystals, none a known magnet or with a U, 83 quadrupole couplings lay typically 10% from the measured ones, but small ones can be far off, and in four salts with nearly degenerate d orbitals Fe's Mössbauer splittings were mostly 1.6 to 3 times too large."}, "notes": ["The gradients are for atoms at rest. Vzz is the tensor's principal value of largest size. A coupling is the size of eQVzz/h, for the isotope's tabulated quadrupole moment Q (Stone, IAEA, INDC(NDS)-0833, 2021). A site's number counts its element's sites in the structure's order.", "The gradients are those of the magnetic state, whose order, uneven filling of the orbitals or slight distortion can give a site a gradient or an asymmetry that the structure's symmetry forbids. Where it makes a site's atoms differ, the largest is given. An NQR line leaves out the hyperfine field of that order, which would split it.", "The remaining notes are on the crystal's structure and ground state.", "Without a U, r²SCAN+rVV10 can turn an insulating oxide or halide with moments into a metal.", "r²SCAN+rVV10 can give a metal moments that are too large, or that the real one lacks, and can choose the wrong order."], "caution": "Some of these results are doubtful; see the notes after them.", "structure": {"cell": {"a": 2.99, "b": 4.735, "c": 9.574, "alpha": 99.72, "beta": 90.89, "gamma": 106.35}, "sites": [["Zn", "2i", 0.2761, 0.5217, 0.3532], ["Ga", "1a", 0, 0, 0], ["F", "2i", 0.1162, 0.2489, 0.1769], ["F", "2i", 0.101, 0.2395, 0.6825], ["F", "2i", 0.3578, 0.7062, 0.5679], ["F", "2i", 0.405, 0.7826, 0.0579]], "relaxed_in": "r²SCAN+rVV10", "starting_structure": "a calculated one from the Alexandria database"}, "values": {"sites": {"Zn": {"Vzz_1e21_V_per_m2": 4.63, "asymmetry": 0.08, "isotope": "67Zn", "quadrupole_coupling_size_MHz": 13.7, "highest_NQR_line_MHz": 4.1}, "Ga": {"Vzz_1e21_V_per_m2": 4.66, "asymmetry": 0.03, "Vzz_axis": "at 90° to its shortest bond (to F)", "isotope": "69Ga", "quadrupole_coupling_size_MHz": 19.3, "highest_NQR_line_MHz": 9.64}, "F1": {"Vzz_1e21_V_per_m2": 17.2, "asymmetry": 0.02}, "F2": {"Vzz_1e21_V_per_m2": 13.7, "asymmetry": 0.72}, "F3": {"Vzz_1e21_V_per_m2": 8.23, "asymmetry": 0.9}, "F4": {"Vzz_1e21_V_per_m2": 9.88, "asymmetry": 0.95}}}, "ground_state": {"method": "r²SCAN+rVV10", "program": "dft", "energy_above_hull_meV_per_atom": 113, "magnetic_order": "ferromagnetic", "kind_of_order_is_decided_in_this_method": false}, "notes_on_the_results": {"notes": ["By Löwdin's projections, Ga's p orbital along the axis of Vzz holds 0.34 electrons, and the two across it 0.36 each on average. These counts move charge from anions to cations, so they compare only between sites with like neighbours, and to about 0.03 electron. In our tests an imbalance of under 0.2 electron followed the gradient poorly.", "At Zn, F1, F2, F3 and F4, a coarser mesh of k-points may change the gradient by up to a quarter, or by 0.04 × 10²¹ V/m² where it is small.", "Where the asymmetry is near 1, Vzz's sign and axis say little.", "The remaining notes are on the crystal's structure and ground state.", "The crystal's relaxation moved far from the starting structure.", "The magnetic order is undecided, since the lowest states are too close to rank with confidence.", "The ground state's Fermi level lies about 0.3 eV below a gap of about 5.5 eV, with 1 hole between them for every 11 atoms."]}, "run_times": {"this_property": ["r²SCAN+rVV10 single point with electric field gradients, 2 runs (11 atoms, spin-polarised): 54 s (800 k-points) and 2.3 min (1,716 k-points) on 16 vCPUs (AMD EPYC).", "r²SCAN+rVV10 single point (11 atoms, 800 k-points, spin-polarised): 68 s on 16 vCPUs (AMD EPYC).", "Together these used 69 vCPU-minutes."]}}